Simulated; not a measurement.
{"formula": "Rh2SbTe", "space_group": "P-6m2", "property": "optical response and colour of a metal", "method": {"name": "r²SCAN", "program": "dft", "known_error": "In our tests on 21 metals, its reflectance near 633 nm missed the measured one by 4 percentage points in the median, but by 19 to 28 in copper, TiN and AuAl₂, and in an earlier test by 38 in VN."}, "notes": ["The spectrum is that of independent particles, without local fields or spin–orbit coupling. The free electrons' damping isn't calculated, but taken as 0.1 eV. The transitions between bands are smeared by 0.1 eV, and their lifetimes, which would smooth peaks and dips, are left out.", "A reflectance is a flat surface's at normal incidence, and the colour is that of its mirror reflection in daylight. They and ε are means over polarisations. The film is free-standing and has that mean ε, and the sunlight is AM1.5G. The sphere is far smaller than the wavelength, and a value for a range is a mean over photon energy.", "The lowest plasmon is taken as the first energy at which ε₁ rises through zero with an ε₂ under 2, or under 5 if that zero is sharp. The strongest peak of energy loss can lie far higher. Over 8 eV ε₁ often grazes zero, so the plasmon can be many eV wide, and another zero could have counted. Its energy hasn't been tested against measurement."], "values": {"unscreened_plasma_energy_of_free_electrons_eV": 5.22, "least_unscreened_plasma_energy_over_polarisations_eV": 5.06, "polarisation_of_plasmon_and_onset": "none, as they are those of the mean ε", "lowest_plasmon_eV": 20.43, "interband_onset_eV": null, "reflectance_percent": {"450 nm": 43, "550 nm": 51, "633 nm": 56, "650 nm": 58}, "permittivity_at_633_nm": {"ε1": -5.2, "ε2": 12}, "interband_ε2": {"0.5 eV": 81, "0.75 eV": 25, "1 eV": 27, "1.25 eV": 28, "1.5 eV": 21, "2 eV": 12, "3 eV": 7.6, "5 eV": 13}, "plasmonic_quality_−ε1/ε2_at_633_nm": 0.41, "colour_CIELAB": {"L*": 77, "a*": 1, "b*": 9, "C*": 9}, "sunlight_absorbed_by_an_opaque_piece_percent": 39, "daylight_through_a_10_nm_film_percent": 35, "width_of_hyperbolic_range_eV": 0.0, "absorption_of_a_small_sphere_in_water_um2_per_um3": {"400 to 700 nm": 24, "700 to 1350 nm": 5.4}, "mean_interband_ε2_from_800_to_2500_nm": 30}, "structure": {"cell": {"a": 4.003, "c": 5.637}, "sites": [["Rh", "2g", 0, 0, 0.2469], ["Sb", "1c", "1/3", "2/3", 0], ["Te", "1f", "2/3", "1/3", 0.5]], "relaxed_in": "r²SCAN", "starting_structure": "a calculated one from the Alexandria database"}, "ground_state": {"method": "r²SCAN", "program": "dft", "energy_above_hull_meV_per_atom": 34, "magnetic_order": "none"}, "notes_on_the_results": {"notes": ["The free electrons' plasma energy is 5.22 eV (5.1 across c and 5.5 along c). The mean ε₁ first rises through zero at 2.89 eV, but with an ε₂ of 8.4 that is too damped to count as a plasmon. The lowest zero that is sharp, or has little loss, is the plasmon at 20.43 eV.", "Up to 8 eV, the mean ε₂ of the transitions between bands has a local peak of 14 at 4.2 eV. It is already over 1 at 0.3 eV, the lowest energy that is looked at, so no onset is given. A clear window, in which it stays under 1 just above the plasmon, is looked for only where the plasmon lies under 5 eV.", "At 633 nm, depending on the polarisation, it reflects 55% across c and 58% along c, a contrast of 3 points.", "Between 0.5 and 5 eV, a small sphere of it in water absorbs with its most prominent peak at 2.91 eV, where its cross-section for each volume is 33 μm² per μm³ and ε is −0.17 + 5.2i for the polarisation that absorbs most. By 5 eV that cross-section has risen further, to 40. The sphere's plasmon needs ε₁ near −3.5 and a small ε₂.", "From 4.27 eV to 5.00 eV, ε₁ is negative for one polarisation and positive for another, and that is the widest of several such stretches. But to count as hyperbolic it has to be larger in size than ε₂ in both, and no such range is 0.05 eV wide. Within that stretch it comes nearest at 4.48 eV, where ε is −2.1 + 12i across c and 2.4 + 12i along c."]}, "run_times": {"this_property": ["r²SCAN single point with independent-particle optics (4 atoms, 968 k-points, 68 bands, k·p interpolation between the k-points): 38 s on 4 vCPUs (AMD EPYC)."]}}